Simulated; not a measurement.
{"formula": "Ti3Au2In3", "space_group": "P-62m", "property": "relaxed structure and formation energy", "method": {"name": "r²SCAN", "program": "our DFT code", "known_error": "On alloys and other crystals with few anions or none in our tests, it missed measured formation enthalpies by 0.05 eV per atom and volumes by 1.5% on average. Its competing phases and elements may have used any of our builds. Put on one zero, their energies agreed within 0.13 meV per atom in nine of ten, but about one magnetic run in fifty ended in another state."}, "notes": ["A learned potential took the relaxation's first steps, and DFT finished it. No distortion of lower symmetry was looked for, except any that an order of spins or orbitals brings, so the crystal may be unstable against one.", "The values with spin–orbit coupling rest on a further run, with no atom moved and the spins started along c. All the others leave it out. In our tests on six compounds, our DFT code and VASP differed by 0.01 eV per atom on average in the coupling's effect on the formation energy.", "The hull is built from a list of measured and predicted phases of these elements, in the same method. Most of those were relaxed by a learned potential and then loosely by DFT, which in a few left the potential's cell as it was.", "In our tests the cohesive energies of 22 transition metals missed by 0.4 eV per atom on average, and a compound carries its elements' errors in proportion.", "The states at the Fermi level are averaged over about 0.1 eV.", "The formation energy is relative to ω-Ti (lower in r²SCAN than its usual form), fcc Au and tetragonal In.", "Our list of phases has no other structure of this formula, so none was compared.", "r²SCAN can give a metal moments that are too large, or that the real one lacks, and can choose the wrong order."], "caution": "Some of these results are doubtful; see the notes after them.", "structure": {"cell": {"a": 7.524, "c": 3.095}, "sites": [["Ti", "3f", 0.3934, 0, 0], ["Au", "2d", "1/3", "2/3", 0.5], ["In", "3g", 0.761, 0, 0.5]], "relaxed_in": "r²SCAN", "before_relaxation": {"source": "a calculated one from the Alexandria database", "space_group": "P-62m", "cell": {"a": 7.585, "c": 3.085}, "sites": [["Ti", "3f", 0.3946, 0, 0], ["Au", "2d", "1/3", "2/3", 0.5], ["In", "3g", 0.7627, 0, 0.5]]}}, "values": {"formation_energy_eV_per_atom": -0.349, "energy_above_hull_meV_per_atom": 20, "cohesive_energy_eV_per_atom": 3.86, "band_gap_eV": 0.0, "states_at_fermi_level_per_eV_per_atom": 0.59, "unenhanced_sommerfeld_coefficient_mJ_per_K2_per_mol_of_atoms": 1.39, "density_g_per_cm3": 9.65, "volume_Å3_per_atom": 18.97, "magnetic_order": "ferrimagnetic", "kind_of_order_is_decided_in_this_method": false, "net_moment_μB_per_formula_unit": 0.72, "formation_energy_with_spin_orbit_eV_per_atom": -0.37, "band_gap_with_spin_orbit_eV": 0.0, "states_at_fermi_level_with_spin_orbit_per_eV_per_atom": 0.59, "dimensions_of_bonding": 3, "is_polar": false, "nearest_neighbours_Å": {"Ti–Au": 2.78, "Au–In": 2.93}, "neighbours": {"Ti": "4 Au at 2.78 Å, 6 In (4 at 3.01 and 2 at 3.17 Å) and 2 Ti at 3.09 Å", "Au": "6 Ti at 2.78 Å, 3 In at 2.93 Å and 2 Au at 3.09 Å", "In": "2 Au at 2.93 Å, 6 Ti (4 at 3.01 and 2 at 3.17 Å) and 4 In (2 at 3.09 and 2 at 3.11 Å)"}, "lowest_mixture_of_other_formulas": [{"formula": "Ti2AuIn", "space_group": "I4/mmm", "share_of_atoms": 0.708, "formation_energy_eV_per_atom": -0.399, "structure_is_from": "our own calculations"}, {"formula": "AuIn2", "space_group": "Fm-3m", "share_of_atoms": 0.219, "formation_energy_eV_per_atom": -0.312, "structure_is_from": "the Materials Project"}, {"formula": "Ti2In5", "space_group": "P4/mbm", "share_of_atoms": 0.073, "formation_energy_eV_per_atom": -0.251, "structure_is_from": "the Materials Project"}], "energy_above_that_mixture_meV_per_atom": 20}, "notes_on_the_results": {"notes": ["The magnetic order is undecided, since the lowest states are too close to rank with confidence.", "A non-collinear magnetic order, of which none was calculated, is likely to be lower."]}, "run_times": {"relaxation_and_ground_state": ["The learned potential PET-MAD, first guess at the structure, which DFT may not use (8 atoms): 10 s on 4 vCPUs (AMD EPYC).", "Our DFT code, r²SCAN single point, 10 runs: from 10 s (8 atoms, 275 k-points, light settings) to 78 s (8 atoms, 768 k-points, spin-polarised) on 4 vCPUs (AMD EPYC), summing to 5.3 min.", "Our DFT code, r²SCAN single point, 7 runs (spin-polarised): from 22 s (16 atoms, 150 k-points, light settings) to 57 s (16 atoms, 384 k-points) on 16 vCPUs (AMD EPYC), summing to 3.9 min.", "Our DFT code, r²SCAN relaxation, 4 runs (spin-polarised): from 18 s (8 atoms, 300 k-points, 4 steps) to 48 s (8 atoms, 768 k-points, 7 steps) on 16 vCPUs (AMD EPYC), summing to 2.6 min.", "Our DFT code, r²SCAN single point with band energies (8 atoms, 768 k-points, bands at 309 k-points, spin-polarised): 51 s on 16 vCPUs (AMD EPYC).", "Our DFT code, r²SCAN single point with density of states (8 atoms, 160 k-points, 1,280-point k-mesh for the density of states, spin-polarised): 23 s on 16 vCPUs (AMD EPYC).", "Our DFT code, r²SCAN+SOC single point with density of states (8 atoms, 160 k-points, 1,280-point k-mesh for the density of states): 73 s on 16 vCPUs (AMD EPYC).", "Together these used 2.8 vCPU-hours."]}}